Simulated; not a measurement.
{"formula": "BiCuZrS4", "space_group": "Imma", "property": "Seebeck coefficient against doping and temperature", "of": {"carriers": "holes"}, "method": {"name": "Boltzmann equation at a constant relaxation time, on r²SCAN's bands with spin–orbit coupling", "program": "The DFT code and BoltzTraP2 26.3.1", "known_error": "In our tests on 18 doped crystals with gaps under 1 eV in r²SCAN, it missed 76 measured coefficients by 24 μV/K in the median, and nine in ten by under 100."}, "notes": ["BoltzTraP2 interpolated the bands from 159 k-points that symmetry leaves distinct, and misses further points near the edges by about 2 meV.", "The undoped values hang on the gap, and the coefficient above all on the assumption that electrons and holes have the same relaxation time. At 300 K they hold only for a perfect crystal, since a real one's defects can outnumber so few carriers.", "Each mass is that of one parabolic band with as many holes and the same conductivity or Seebeck coefficient. Those are of the holes alone, and count the undoped crystal's own among them.", "The values without an axis are for grains of all orientations side by side.", "While one sign of carrier conducts, the coefficient depends on how the relaxation time changes with energy, and not on its length. The second set of values has scattering in proportion to the density of states, which in doped crystals missed measurements by more, nearly always falling short, and sometimes had the wrong sign.", "The highest power factor is sought among the dopings of 10¹⁷ to 10²¹ per cm³ that give the coefficient the carriers' own sign, and leave the Fermi level within 0.5 eV of the gap.", "Doping only moves the Fermi level in the static crystal's bands, which is crude at 10²¹ per cm³. Phonon drag and polarons are left out, and whether the crystal can be so doped or so heated isn't calculated.", "The remaining notes are on the crystal's structure and ground state.", "r²SCAN puts Cu's and Ag's filled d levels too high, so such a compound's gap is typically 0.6 to 1.1 eV too narrow, and can close."], "caution": "Some of these results are doubtful; see the notes after them.", "structure": {"cell": {"a": 7.525, "b": 7.606, "c": 10.916}, "sites": [["Bi", "4a", 0, 0, 0], ["Cu", "4e", 0, 0.25, 0.6227], ["Zr", "4c", 0.25, 0.25, 0.25], ["S", "8h", 0, 0.0115, 0.2551], ["S", "8i", 0.2327, 0.25, 0.4845]], "relaxed_in": "r²SCAN", "starting_structure": "a calculated one from the Alexandria database"}, "values": {"net_doping_per_cm3": [1e+18, 1e+19, 1e+20, 1e+21], "seebeck_coefficient_microvolt_per_K": {"300 K": [472, 284, 133, 40], "600 K": [147, 386, 218, 80], "900 K": [-89, 89, 269, 118]}, "seebeck_coefficient_with_scattering_by_density_of_states_microvolt_per_K": {"300 K": [366, 183, 66, -29], "600 K": [-130, 261, 128, -9], "900 K": [-192, -113, 155, 26]}, "seebeck_coefficient_by_axis_microvolt_per_K": {"a": {"300 K": [470, 282, 132, 40], "600 K": [0, 374, 217, 83], "900 K": [-222, -61, 262, 128]}, "b": {"300 K": [470, 282, 133, 44], "600 K": [16, 376, 219, 85], "900 K": [-170, -8, 266, 124]}, "c": {"300 K": [474, 285, 133, 39], "600 K": [376, 396, 217, 76], "900 K": [219, 317, 274, 110]}}, "conductivity_over_relaxation_time_1e18_per_ohm_m_s": {"300 K": [0.043, 0.42, 3.9, 24], "600 K": [0.084, 0.34, 3.1, 19], "900 K": [0.57, 0.56, 2.2, 15]}, "conductivity_over_relaxation_time_by_axis_1e18_per_ohm_m_s": {"a": {"300 K": [0.03, 0.3, 2.7, 16], "600 K": [0.073, 0.24, 2.2, 13], "900 K": [0.63, 0.53, 1.6, 10]}, "b": {"300 K": [0.035, 0.34, 3.1, 19], "600 K": [0.085, 0.28, 2.6, 16], "900 K": [0.65, 0.57, 1.9, 12]}, "c": {"300 K": [0.063, 0.62, 5.8, 36], "600 K": [0.095, 0.51, 4.7, 28], "900 K": [0.44, 0.59, 3.3, 21]}}, "undoped_seebeck_coefficient_microvolt_per_K": {"300 K": -142, "600 K": -87, "900 K": -108}, "undoped_seebeck_coefficient_with_scattering_by_density_of_states_microvolt_per_K": {"300 K": -418, "600 K": -260, "900 K": -198}, "undoped_seebeck_coefficient_by_axis_microvolt_per_K": {"a": {"300 K": -288, "600 K": -224, "900 K": -236}, "b": {"300 K": -329, "600 K": -203, "900 K": -185}, "c": {"300 K": 207, "600 K": 213, "900 K": 202}}, "undoped_conductivity_over_relaxation_time_1e18_per_ohm_m_s": {"300 K": 0.00064, "600 K": 0.084, "900 K": 0.58}, "undoped_conductivity_over_relaxation_time_by_axis_1e18_per_ohm_m_s": {"a": {"300 K": 0.00057, "600 K": 0.083, "900 K": 0.65}, "b": {"300 K": 0.00073, "600 K": 0.096, "900 K": 0.67}, "c": {"300 K": 0.00063, "600 K": 0.075, "900 K": 0.43}}, "undoped_carriers_of_each_sign_per_cm3": {"300 K": 5800000000000000.0, "600 K": 9.3e+17, "900 K": 8.2e+18}, "fermi_level_below_the_valence_band_top_eV": {"300 K": [-0.07, 0.0, 0.09, 0.26], "600 K": [-0.19, -0.09, 0.04, 0.22], "900 K": [-0.24, -0.19, -0.04, 0.18]}, "conductivity_mass_in_electron_masses": {"300 K": [0.66, 0.67, 0.73, 1.2], "600 K": [0.83, 0.84, 0.9, 1.5], "900 K": [1.2, 1.2, 1.3, 1.9]}, "seebeck_mass_in_electron_masses": {"300 K": [0.85, 0.89, 1.1, 1.4], "600 K": [1.1, 1.1, 1.2, 1.4], "900 K": [1.3, 1.3, 1.4, 1.5]}, "highest_power_factor_over_relaxation_time_1e10_W_per_m_K2_s": {"300 K": 7.0, "600 K": 17, "900 K": 24}, "doping_at_that_power_factor_per_cm3": {"300 K": 1e+20, "600 K": 3e+20, "900 K": 4e+20}, "seebeck_coefficient_at_that_power_factor_microvolt_per_K": {"300 K": 114, "600 K": 150, "900 K": 169}, "gap_of_these_bands_eV": 0.38}, "ground_state": {"method": "r²SCAN", "program": "dft", "energy_above_hull_meV_per_atom": 17, "magnetic_order": "none"}, "notes_on_the_results": {"notes": ["The undoped crystal's own electrons and holes change the coefficient by 10 μV/K or more up to 10¹⁹ per cm³ at 600 K and up to 10²⁰ at 900 K, and the second set's often at heavier doping and lower temperature too. Those values, of which some even have their sign reversed, hang on the gap, and on giving electrons and holes the same relaxation time. r²SCAN usually makes a gap too narrow. HSE06 gives these bands a gap of 0.87 eV.", "The bands have a gap of 0.38 eV, against a gap of 0.43 eV without spin–orbit coupling.", "Within 0.3 eV of their top, the valence bands have maxima at the zone-boundary point k = (0, 0, 1) (one valley) and at the zone-boundary point k = (0, 0, 1) (one valley, 0.06 eV lower). Here k is in the reciprocal axes of the conventional cell. Valleys with a barrier of under 15 meV between them count as one."]}, "run_times": {"this_property": ["r²SCAN+SOC single point with band energies, 3 runs (14 atoms, 72 k-points): from 20 s (bands at 72 k-points) to 39 s (bands at 27 k-points) on 16 vCPUs, summing to 86 s.", "BoltzTraP2, band interpolation and Boltzmann transport (14 atoms, 12 bands, 159 irreducible k-points): 4 s on 4 vCPUs (AMD EPYC).", "BoltzTraP2, band interpolation and search for valleys (14 atoms, 12 bands, 159 irreducible k-points): 2 s on 4 vCPUs (AMD EPYC).", "Together these used 23 vCPU-minutes."]}}